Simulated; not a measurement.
{"formula": "WFe2", "space_group": "P6_3/mmc", "property": "dilute substitutional solute", "of": {"solute": "Al"}, "method": {"name": "r²SCAN supercell, relaxed in a fixed cell and corrected for its strain", "program": "dft", "known_error": "In pure non-magnetic metals, plain r²SCAN missed 22 measured heats of solution by 0.13 eV on average and up to 0.5, 32 changes of volume by 0.6 Å³ and up to 3.8, with transition metals' the worst, and 18 bindings with a vacancy by 0.07 eV and up to 0.2, and all three heats at saturation were 0.3 to 0.7 eV too high; no compound was checked; no magnet was checked in this functional."}, "notes": ["One atom of Al took the place of one of Fe or W in a ferromagnetic supercell of 96 atoms that repeats every 9.6 Å, and the atoms were relaxed in the fixed cell. Each of three unlike sites was calculated.", "An element's sites are numbered in the order in which the structure lists them.", "The values leave out spin–orbit coupling.", "The remaining notes are on the crystal's structure and ground state.", "r²SCAN puts the magnetic metals Cr, Fe and Co too low in energy beside many of their compounds, so one that has been made can seem unstable, most of all where that element is among its competing phases.", "r²SCAN can give a metal moments that are too large, or that the real one lacks, and can choose the wrong order."], "structure": {"cell": {"a": 4.785, "c": 7.806}, "sites": [["W", "4f", "1/3", "2/3", 0.06], ["Fe", "2a", 0, 0, 0], ["Fe", "6h", 0.8301, 0.6602, 0.25]], "relaxed_in": "r²SCAN", "starting_structure": "a calculated one from the Materials Project"}, "values": {"replaces": "Fe", "site": ["Fe", "2a", 0, 0, 0], "heat_of_solution_from_its_element_eV": -0.95, "chemical_potential_of_the_replaced_atom_for_that_heat_from_its_element_eV": 0.0, "heat_of_solution_at_saturation_eV": -0.12, "change_of_volume_Å3_per_solute_atom": -0.3}, "ground_state": {"method": "r²SCAN", "program": "dft", "energy_above_hull_meV_per_atom": 133, "magnetic_order": "ferromagnetic"}, "notes_on_the_results": {"notes": ["Its heat of solution on Fe1 is −0.95 eV, counted from fcc Al (space group Fm-3m), so dissolving it gives off heat. By these energies the host lies above a mixture of other phases, and so can't grow in equilibrium. The conditions that those would set stand in for its growth, with a chemical potential, counted from the element at 0 K, of 0.00 eV for Fe. The heat would be −0.87 eV on Fe2 and −0.62 eV on W. At saturation the heat on Fe1 is −0.12 eV, with chemical potentials, counted from the elements at 0 K, of −0.83 eV for Al and 0.00 eV for Fe, in equilibrium with elemental Fe and solid Fe₅Al (structure by analogy). That heat depends on how stable solid Fe₅Al really is, for which only a predicted structure was used. With little or no cost even then, it may dissolve far beyond the dilute limit, or form a compound that isn't listed. The host lies 133 meV per atom above its competing phases of other formulas, and is taken as level with them for the chemical potentials, which is a convention: setting them by the host and some of those phases could move a heat by many times that much.", "With the Al on Fe1, relaxing moves the nearest atoms: 6 Fe by 0.02 Å outwards; 6 W by under 0.01 Å. The Al stays on the site, and as nearest neighbours has 6 Fe at 2.43 Å and 6 W at 2.80 Å. By the cell's stress and the host's bulk modulus, each atom of Al would shrink the crystal by 0.3 Å³, or 2% of a mean atom's volume. The Al has next to no moment. It changes the crystal's net moment by −4.14 μB.", "On Fe2 the Al would change the volume by +0.4 Å³, and has 6 Fe at 2.37 to 2.45 Å and 6 W at 2.79 to 2.82 Å. On W it would change the volume by −1.2 Å³, and has 12 Fe at 2.79 Å and 4 W at 2.95 to 2.98 Å.", "No site between the atoms was calculated. Each cell was relaxed again after the Al had been pushed 0.3 Å off its place, so that no symmetry could hold it. That gained no more than 0.02 eV. A lower form may still have been missed. Zero-point motion and the entropy of vibrations are left out."]}, "run_times": {"this_property": ["Choice of a supercell: 2 s on 16 vCPUs (AMD EPYC).", "r²SCAN single point (12 atoms, 1,152 k-points, spin-polarised): 43 s on 4 vCPUs (Intel Xeon 6975P-C).", "r²SCAN single point, 5 runs (spin-polarised): from 16 s (12 atoms, 1,152 k-points) to 13 min (96 atoms, 144 k-points) on 16 vCPUs (AMD EPYC), summing to 27 min.", "r²SCAN relaxation in a fixed cell, 9 runs (96 atoms, 18 k-points, spin-polarised): from 66 s (4 steps) to 6.4 min (5 steps) on 16 vCPUs (AMD EPYC), summing to 34 min.", "Together these used 16 vCPU-hours.", "Its runs, timed or not, include those on the perfect crystal, but not any shared ones behind its elements' energies and its competing phases."]}}